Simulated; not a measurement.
{"material": "amorphous Hf₃₇Al₃₃La₃₀ oxide", "nominal_atomic_percent": {"Al": 12.29, "Hf": 13.78, "La": 11.17, "O": 62.76}, "how_its_cells_were_made": "The learned potential PET-MAD-S 1.6 cooled 6 melts of about 102 atoms (starting temperature 4300 to 4500 K) at 94 to 99 K/ps, with its pressure corrected to DFT's, to 45% of their starting temperature, and then to 300 K in a few ps. VASP, in r²SCAN+rVV10 without spin, then relaxed each glass's atoms and volume at 0 K. Springs kept the hot anions from pairing. So fast a quench leaves more disorder than a real glass has, and the composition may really crystallise or unmix.", "cell": "Number 6 of 6. One cell's values scatter about the glass's.", "atoms_in_the_cell": {"Al": 12, "Hf": 14, "La": 12, "O": 64}, "structure": {"method": "A learned potential's quench, last relaxed in r²SCAN+rVV10 by our DFT code.", "cubic_cell_side_angstrom": 11.105, "positions_angstrom": {"Al": [[9.97, 3.7, 6.49], [5.76, 0.23, 7.57], [4.91, 5.53, 8.6], [6.93, 6.93, 3.2], [7.12, 9.38, 1.12], [9.31, 8.53, 5.06], [1.96, 1.41, 2.57], [2.25, 4.65, 0.92], [7.79, 11.03, 5.26], [4.32, 2.67, 1.52], [7.45, 3.99, 1.76], [5.71, 8.87, 5.83]], "Hf": [[3.46, 7.67, 3.0], [7.72, 3.92, 9.02], [4.3, 5.72, 5.38], [6.44, 8.61, 9.17], [0.8, 9.56, 2.92], [9.57, 1.73, 3.16], [10.29, 10.78, 0.76], [3.63, 2.28, 6.35], [5.45, 0.16, 3.5], [3.03, 9.93, 5.44], [1.74, 4.91, 8.28], [3.87, 2.66, 9.67], [0.66, 1.21, 5.52], [9.93, 7.34, 8.92]], "La": [[3.78, 10.46, 0.62], [5.36, 6.1, 0.5], [0.85, 7.26, 6.0], [7.77, 6.21, 6.44], [1.62, 10.64, 8.61], [10.99, 2.61, 10.1], [9.19, 10.74, 8.24], [7.21, 1.26, 11.06], [1.65, 7.51, 10.7], [6.72, 3.17, 4.83], [9.8, 6.83, 1.79], [1.07, 4.41, 3.94]], "O": [[6.26, 5.61, 4.44], [4.84, 1.57, 0.04], [10.77, 0.36, 10.06], [7.28, 0.62, 6.76], [6.67, 8.29, 7.14], [4.71, 1.53, 8.04], [5.85, 8.73, 0.04], [9.99, 2.3, 5.31], [6.41, 10.68, 9.08], [8.32, 8.55, 9.29], [0.48, 2.11, 3.34], [1.52, 4.36, 10.35], [3.99, 3.97, 0.26], [10.41, 6.79, 10.75], [9.67, 7.74, 6.67], [8.55, 3.48, 3.01], [3.17, 3.49, 7.94], [8.58, 2.12, 9.23], [8.17, 3.8, 6.86], [2.0, 9.06, 6.83], [7.67, 1.06, 3.91], [4.76, 10.11, 6.7], [11.04, 0.6, 7.26], [2.38, 8.78, 1.71], [8.65, 5.64, 8.72], [5.45, 5.7, 7.0], [8.39, 10.34, 0.27], [7.98, 7.53, 4.53], [2.94, 5.92, 3.83], [1.67, 11.1, 4.14], [3.13, 6.3, 1.15], [2.91, 9.3, 10.04], [0.72, 5.28, 1.81], [9.25, 10.19, 5.59], [5.7, 3.98, 9.11], [5.94, 6.67, 9.45], [7.64, 3.77, 0.02], [4.46, 3.73, 5.24], [4.43, 7.85, 5.18], [7.87, 8.19, 2.08], [7.41, 5.71, 1.93], [4.13, 9.83, 3.54], [2.27, 1.56, 9.9], [9.55, 1.65, 1.11], [3.82, 1.16, 2.49], [3.33, 5.93, 9.2], [5.94, 3.09, 2.21], [1.81, 2.8, 5.58], [10.48, 5.09, 5.5], [5.35, 7.38, 2.52], [10.94, 9.08, 8.96], [2.46, 5.59, 6.44], [10.61, 8.2, 3.91], [0.66, 6.58, 8.34], [10.96, 8.91, 1.19], [6.2, 10.81, 1.68], [2.01, 8.52, 4.26], [6.55, 9.91, 4.68], [11.09, 3.68, 7.92], [1.34, 0.17, 1.46], [5.04, 1.28, 5.12], [10.2, 10.88, 2.89], [2.5, 3.14, 2.01], [2.51, 0.55, 6.46]]}}, "density": {"method": "The volume that VASP's r²SCAN+rVV10 gave after the learned potential's quench.", "known_error": "It was 4% from the measured density (root mean square) in 45 oxide glasses and dense films.", "g_per_cm3": 6.69}, "thermal_conductivity": {"method": "Calculated by the harmonic theory of Allen and Feldman, in r²SCAN+rVV10 without spin, by our plane-wave PAW DFT code. That relaxed the cell's atoms again at its volume, to 0.003 eV/Å, and found its force constants by perturbation theory, at 500 eV and Γ. They were interpolated to 4×4×4 wavevectors, with the long-ranged forces of the Born charges. A mode's diffusivity sums its couplings to the others by the heat flux, and we gave that sum's delta function a Gaussian's standard deviation of 1.1 meV, which is four spacings of the lower half of the modes. The modes have Bose–Einstein statistics, and the structure is frozen at every temperature. Anharmonicity, the long free paths of sound waves, any electrons' heat and a film's interfaces are left out.", "known_error": "It usually reads low, and it failed its check on films. For about 55 bulk oxide glasses at room temperature, it gave a median 0.8 of the measured value, and 0.65 to 1.1 for eight in ten. About a quarter of those were measured as diffusivities, which we multiplied by our own heat capacities. For 19 oxide and nitride films the median was 0.8 too, but that range was 0.5 to 1.6, and it predicted the changes between one laboratory's films no better than assuming none. In–Zn and In–Ga–Zn oxides read 0.45 to 0.75, and no oxide of Hf or Zr could be checked. Other temperatures are nearly unchecked, and the cold values can be much lower still, as Si₃N₄'s was at 100 K.", "at_300_k_w_per_m_k": 0.775, "along_x_y_and_z_at_300_k_w_per_m_k": [0.756, 0.797, 0.773], "by_temperature_w_per_m_k": {"100 K": 0.383, "150 K": 0.53, "200 K": 0.64, "250 K": 0.719, "300 K": 0.775, "400 K": 0.846, "500 K": 0.885, "600 K": 0.908}}, "dielectric_response": {"method": "Perturbation theory in r²SCAN+rVV10 by our DFT code, on a shifted 2×2×2 mesh, with the ions' part from the harmonic modes at Γ. One soft mode can dominate that part in a cell.", "known_error": "These weren't themselves checked against measurements. In 356 oxide cells both constants were a median 2% above those of a method in VASP, whose static constant erred by about 25% against measured oxides. That one was 1.6 to 1.8 times too high for five of nine films with much La or Zr, and only 0.4 to 0.6 of the four highest measured constants, those of Nb₂O₅, SrTa₂O₆, LaLuO₃ and a bismuth borate.", "electronic_dielectric_constant": 3.87, "static_dielectric_constant": 20.2, "mean_born_charges_e": {"Al": 2.83, "Hf": 4.82, "La": 4.13, "O": -2.36}}, "run_times": ["r²SCAN+rVV10 relaxation, perturbation theory with a field and Allen–Feldman sums in our DFT code (102 atoms): 687 s on 16 vCPUs (AMD EPYC)."]}